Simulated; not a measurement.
{"formula": "C7H15NO10Zn", "space_group": "P-1", "property": "electric field gradients and quadrupole couplings", "method": {"name": "r²SCAN+rVV10", "program": "dft", "known_error": "In our tests on 74 crystals, 83 quadrupole couplings of various elements lay typically 10% from the measured ones, and within 25% four times in five, though small ones can be far off."}, "notes": ["The gradients are for atoms at rest. Vzz is the tensor's principal value of largest size. A coupling is the size of eQVzz/h, for the isotope's tabulated quadrupole moment Q (Stone, IAEA, INDC(NDS)-0833, 2021). A site's number counts its element's sites in the structure's order.", "Our tests had no ²H, and no ¹⁴N in a molecule. Where water or a CH₃, NH₃ or NH₄ group turns, a measured coupling is an average, and can be far smaller.", "The remaining notes are on the crystal's structure and ground state.", "In a crystal of molecules, the gap in r²SCAN+rVV10 was typically 35 to 45% narrower than by G₀W₀ in our tests."], "caution": "Some of these results are doubtful; see the notes after them.", "values": {"sites": {"N": {"Vzz_1e21_V_per_m2": -7.3, "asymmetry": 0.18, "Vzz_axis": "at 59° to its shortest bond (to C)", "isotope": "14N", "quadrupole_coupling_size_MHz": 3.61, "highest_NQR_line_MHz": 2.87}, "H1": {"Vzz_1e21_V_per_m2": 3.49, "asymmetry": 0.12, "isotope": "2H", "quadrupole_coupling_size_MHz": 0.241, "highest_NQR_line_MHz": 0.188}, "H2": {"Vzz_1e21_V_per_m2": 2.76, "asymmetry": 0.06, "isotope": "2H", "quadrupole_coupling_size_MHz": 0.19, "highest_NQR_line_MHz": 0.146}, "H3": {"Vzz_1e21_V_per_m2": 3.49, "asymmetry": 0.12, "isotope": "2H", "quadrupole_coupling_size_MHz": 0.241, "highest_NQR_line_MHz": 0.188}, "H4": {"Vzz_1e21_V_per_m2": 2.89, "asymmetry": 0.04, "isotope": "2H", "quadrupole_coupling_size_MHz": 0.2, "highest_NQR_line_MHz": 0.152}, "H5": {"Vzz_1e21_V_per_m2": 3.08, "asymmetry": 0.16, "isotope": "2H", "quadrupole_coupling_size_MHz": 0.213, "highest_NQR_line_MHz": 0.168}, "H6": {"Vzz_1e21_V_per_m2": 3.02, "asymmetry": 0.16, "isotope": "2H", "quadrupole_coupling_size_MHz": 0.209, "highest_NQR_line_MHz": 0.165}, "H7": {"Vzz_1e21_V_per_m2": 3.29, "asymmetry": 0.09, "isotope": "2H", "quadrupole_coupling_size_MHz": 0.227, "highest_NQR_line_MHz": 0.175}, "H8": {"Vzz_1e21_V_per_m2": 2.82, "asymmetry": 0.03, "isotope": "2H", "quadrupole_coupling_size_MHz": 0.195, "highest_NQR_line_MHz": 0.148}, "H9": {"Vzz_1e21_V_per_m2": 3.26, "asymmetry": 0.09, "isotope": "2H", "quadrupole_coupling_size_MHz": 0.225, "highest_NQR_line_MHz": 0.174}, "H10": {"Vzz_1e21_V_per_m2": 3.21, "asymmetry": 0.12, "isotope": "2H", "quadrupole_coupling_size_MHz": 0.222, "highest_NQR_line_MHz": 0.173}, "H11": {"Vzz_1e21_V_per_m2": 2.92, "asymmetry": 0.1, "isotope": "2H", "quadrupole_coupling_size_MHz": 0.202, "highest_NQR_line_MHz": 0.156}, "H12": {"Vzz_1e21_V_per_m2": 3.67, "asymmetry": 0.1, "isotope": "2H", "quadrupole_coupling_size_MHz": 0.254, "highest_NQR_line_MHz": 0.197}, "H13": {"Vzz_1e21_V_per_m2": 2.94, "asymmetry": 0.1, "isotope": "2H", "quadrupole_coupling_size_MHz": 0.203, "highest_NQR_line_MHz": 0.158}, "H14": {"Vzz_1e21_V_per_m2": 2.91, "asymmetry": 0.15, "isotope": "2H", "quadrupole_coupling_size_MHz": 0.201, "highest_NQR_line_MHz": 0.159}, "H15": {"Vzz_1e21_V_per_m2": 3.6, "asymmetry": 0.11, "isotope": "2H", "quadrupole_coupling_size_MHz": 0.249, "highest_NQR_line_MHz": 0.193}, "Zn": {"Vzz_1e21_V_per_m2": -2.13, "asymmetry": 0.74, "isotope": "67Zn", "quadrupole_coupling_size_MHz": 6.28, "highest_NQR_line_MHz": 1.74}, "C1": {"Vzz_1e21_V_per_m2": 3.22, "asymmetry": 0.74}, "C2": {"Vzz_1e21_V_per_m2": 2.63, "asymmetry": 0.76}, "C3": {"Vzz_1e21_V_per_m2": 3.34, "asymmetry": 0.1}, "C4": {"Vzz_1e21_V_per_m2": 2.72, "asymmetry": 0.29}, "C5": {"Vzz_1e21_V_per_m2": 3.64, "asymmetry": 0.3}, "C6": {"Vzz_1e21_V_per_m2": 4.28, "asymmetry": 0.08}, "C7": {"Vzz_1e21_V_per_m2": 3.61, "asymmetry": 0.22}, "O1": {"Vzz_1e21_V_per_m2": -12.9, "asymmetry": 0.79, "isotope": "17O", "quadrupole_coupling_size_MHz": 7.97, "highest_NQR_line_MHz": 2.18}, "O2": {"Vzz_1e21_V_per_m2": -12.3, "asymmetry": 0.6, "isotope": "17O", "quadrupole_coupling_size_MHz": 7.59, "highest_NQR_line_MHz": 2.14}, "O3": {"Vzz_1e21_V_per_m2": -11.5, "asymmetry": 0.96, "isotope": "17O", "quadrupole_coupling_size_MHz": 7.1, "highest_NQR_line_MHz": 1.89}, "O4": {"Vzz_1e21_V_per_m2": -13.9, "asymmetry": 0.6, "isotope": "17O", "quadrupole_coupling_size_MHz": 8.63, "highest_NQR_line_MHz": 2.44}, "O5": {"Vzz_1e21_V_per_m2": -12.1, "asymmetry": 0.64, "isotope": "17O", "quadrupole_coupling_size_MHz": 7.46, "highest_NQR_line_MHz": 2.1}, "O6": {"Vzz_1e21_V_per_m2": -10.2, "asymmetry": 0.88, "isotope": "17O", "quadrupole_coupling_size_MHz": 6.34, "highest_NQR_line_MHz": 1.71}, "O7": {"Vzz_1e21_V_per_m2": -12.1, "asymmetry": 0.62, "isotope": "17O", "quadrupole_coupling_size_MHz": 7.49, "highest_NQR_line_MHz": 2.11}, "O8": {"Vzz_1e21_V_per_m2": -12.6, "asymmetry": 0.85, "isotope": "17O", "quadrupole_coupling_size_MHz": 7.8, "highest_NQR_line_MHz": 2.11}, "O9": {"Vzz_1e21_V_per_m2": -12.5, "asymmetry": 0.79, "isotope": "17O", "quadrupole_coupling_size_MHz": 7.74, "highest_NQR_line_MHz": 2.12}, "O10": {"Vzz_1e21_V_per_m2": -11.0, "asymmetry": 0.88, "isotope": "17O", "quadrupole_coupling_size_MHz": 6.79, "highest_NQR_line_MHz": 1.83}}}, "structure": {"cell": {"a": 6.729, "b": 8.153, "c": 11.359, "alpha": 107.75, "beta": 98.26, "gamma": 101.61}, "sites": [["N", "2i", 0.0809, 0.3638, 0.236], ["H", "2i", 0.0152, 0.2666, 0.7622], ["H", "2i", -0.0003, 0.7001, 0.9575], ["H", "2i", -0.001, 0.7193, 0.3717], ["H", "2i", 0.1092, 0.8721, 0.5901], ["H", "2i", 0.2671, 0.555, 0.0325], ["H", "2i", 0.274, 0.7624, 0.1071], ["H", "2i", 0.301, 0.2966, 0.9416], ["H", "2i", 0.3234, 0.0673, 0.8032], ["H", "2i", 0.3358, 0.4151, 0.8553], ["H", "2i", 0.3604, 0.09, 0.2807], ["H", "2i", 0.3536, 0.5074, 0.6889], ["H", "2i", 0.3892, 0.1461, 0.5378], ["H", "2i", 0.4896, 0.3482, 0.1775], ["H", "2i", 0.4918, 0.0517, 0.6222], ["H", "2i", 0.4792, 0.7607, 0.5967], ["Zn", "2i", 0.308, 0.6108, 0.2851], ["C", "2i", 0.0302, 0.7421, 0.8785], ["C", "2i", 0.0534, 0.3158, 0.3366], ["C", "2i", 0.0912, 0.838, 0.6735], ["C", "2i", 0.1753, 0.9013, 0.8979], ["C", "2i", 0.1892, 0.4398, 0.4618], ["C", "2i", 0.2083, 0.9471, 0.7924], ["C", "2i", 0.2844, 0.0247, 0.0294], ["O", "2i", 0.0833, 0.7604, 0.3178], ["O", "2i", 0.169, 0.4021, 0.559], ["O", "2i", 0.2385, 0.3725, 0.9031], ["O", "2i", 0.2922, 0.649, 0.116], ["O", "2i", 0.2674, 0.9687, 0.1201], ["O", "2i", 0.3155, 0.577, 0.4614], ["O", "2i", 0.3822, 0.1797, 0.0406], ["O", "2i", 0.4167, 0.1246, 0.3723], ["O", "2i", 0.4444, 0.1604, 0.6256], ["O", "2i", 0.462, 0.5261, 0.7643]], "relaxed_in": "r²SCAN+rVV10", "starting_structure": "a measured one from the Crystallography Open Database"}, "ground_state": {"method": "r²SCAN+rVV10", "program": "dft", "energy_above_hull_meV_per_atom": 84, "magnetic_order": "none"}, "notes_on_the_results": {"notes": ["By Löwdin's projections, N's p orbital along the axis of Vzz holds 1.59 electrons, and the two across it 1.19 each on average. These counts move charge from anions to cations, so they compare only between sites with like neighbours, and to about 0.03 electron. In our tests such counts followed large changes of a gradient, but not always those of about 10%.", "Where the asymmetry is near 1, Vzz's sign and axis say little.", "The remaining notes are on the crystal's structure and ground state.", "Its volume ends 7% smaller than in the measured structure from which it began. The calculation leaves out thermal and zero-point expansion."]}, "run_times": {"this_property": ["r²SCAN+rVV10 single point with electric field gradients (68 atoms, 72 k-points): 41 s on 16 vCPUs (Intel Xeon).", "r²SCAN+rVV10 single point (68 atoms, 72 k-points): 67 s on 16 vCPUs (Intel Xeon).", "Together these used 29 vCPU-minutes."]}}